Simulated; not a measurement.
{"material": "amorphous InGaZnO₄", "defect": "Ba in place of In", "method": "These results are calculated by density functional theory, in the hybrid HSE06 unless a key names another functional. The film is modelled by 6 periodic cells, with no surface, which were chosen from 8 for a low energy and a wide gap. First the learned potential PET-MAD-S 1.6 quenched them from the melt at about 60 K/ps, with springs to keep hot anions from pairing. r²SCAN then aged each by keeping whichever of over 100 local disturbances lowered it, and r²SCAN+rVV10 relaxed it to zero stress. Plain r²SCAN then relaxed its atoms once more. Each site is a random In atom of a cell. The film only relaxes about the defect, and isn't melted or annealed with it, so an impurity that was there during growth may be bonded otherwise. Our plane-wave PAW DFT code relaxed each charge at fixed volume and spin, first in r²SCAN (500 eV) from distorted starts and from the neighbouring charges' structures, and then in HSE06 (450 eV) from the best of those, at the k-point (¼, ¼, ¼), with Γ too for the band edges. Spin–orbit coupling and zero-point motion are left out. Charged cells have Kumagai and Oba's correction, and vertical levels that of Gake et al., both in our own code, with the film's dielectric constants from perturbation theory in r²SCAN, at Γ in one to three of its cells.", "known_error": "In our tests, mostly on vacancies, H and main-group guests in oxides and nitrides, a site's thermodynamic level in HSE06 moved by 0.05 eV in VASP at the same structures (root mean square), by 0.2 in a cell four times as large, and by 0.2 with 60% more starts, which moved a mean of six sites by 0.1. Most hardly moved, and a few by 1 eV or more. Those starts moved HSE06's vertical levels by 0.4 eV, and formation energies in both HSE06 and r²SCAN by 0.2, apart from two sites in Si₃N₄. Where we compared them, HSE06's gaps of such cells lay from about 1.5 eV under measured ones (SiO₂ and AlN) to about 1 over (Nb₂O₅), so whether a level near an edge is in a real film's gap isn't settled.", "check_against_measurements": "In HSE06, eleven vertical levels in amorphous oxides were 0.9 eV from measured absorption, photoemission and detrapping energies (root mean square), which misses our bar of 0.6, though an absorption also has the attraction that these leave out. The error in a change was 1.2 eV, against 2.1 for predicting none. HSE06's thermodynamic levels in two silicate glasses failed against redox potentials in melts: under 80% of pairs were in order, and changes were worse than predicting none. A melt compensates each charge and these cells don't, and the errors follow the defect's charge, by about 1 eV for each unit.", "definitions": "A level is the Fermi level at which two relaxed charges are equal in energy, whatever barrier lies between them. A vertical level keeps the atoms of its first charge, and has no attraction between electron and hole. Each method's edges are its own highest filled and lowest empty levels of the same cell with nothing added. They can be tail states, and they and the film's own traps can lie on the miscoordinated atoms that a fast quench leaves. U is the level at which a charge gains an electron less that at which it loses one. It is given only at sites where every carrier is on or beside the defect, and the spin on the Ba changes in both steps with no bond between anions made or broken, so its mean needn't be the difference of the mean levels. A carrier counts as spread if under about half of it lies in a sphere of 15 atoms' volume. So small a cell can't hold a shallow, hydrogen-like state. A state with no unpaired electron is spin-restricted. Each method has its own state of each charge, which is the lowest that it found, except that one with a spread carrier has to be 0.7 eV lower to count, and one with a carrier trapped elsewhere 0.5 eV. Charges that weren't tried can be lower, as the film itself can trap further carriers. A bond is any contact within 0.45 Å of the covalent radii's sum that no third atom bridges at over 80°. Formation energies have the Fermi level at the method's own valence edge, and exchange atoms with bcc Ba and tetragonal In. They leave out what the glass itself gained, where undoing the defect shows a gain. If the Ba held all the change, its formal valence would be the charge plus 3. An atom's spin or share is that in its Voronoi cell.", "charges_tried": ["0", "−1"], "site": "1 of 6", "place_angstrom": [5.66, 10.84, 2.97], "bonds_of_the_In_that_was_there_in_r2scan": "O at 2.07, O at 2.07, O at 2.22, O at 2.22, O at 2.26, O at 2.30 Å", "the_host_cells_atoms_by_number_of_bonds_in_r2scan": {"Ga": {"4": 6, "5": 8, "6": 1}, "In": {"5": 6, "6": 9}, "O": {"2": 1, "3": 20, "4": 38, "5": 1}, "Zn": {"4": 11, "5": 3, "6": 1}}, "structure_before_relaxing_made_from_the_r2scan_host": {"lattice_angstrom": [[10.942, -0.154, -0.306], [-0.154, 10.827, 0.158], [-0.302, 0.157, 10.75]], "positions_angstrom": {"Ga1": [3.92, 10.62, 8.98], "Ga2": [4.67, 2.75, 1.48], "Ga3": [8.18, 0.43, 5.32], "Ga4": [5.01, 9.77, 6.33], "Ga5": [0.41, 10.18, 9.8], "Ga6": [4.98, 7.7, 8.51], "Ga7": [7.88, 6.59, 10.1], "Ga8": [2.89, 10.76, 1.01], "Ga9": [5.82, 5.01, 3.67], "Ga10": [0.45, 5.38, 10.34], "Ga11": [8.26, 3.6, 6.56], "Ga12": [8.92, 6.56, 2.73], "Ga13": [6.26, 7.88, 3.9], "Ga14": [7.44, 6.81, 6.64], "Ga15": [8.37, 9.06, 1.46], "In16": [-0.2, 1.94, 5.29], "In17": [5.55, 2.37, 5.08], "In18": [5.35, 5.43, 0.11], "In19": [1.69, 7.91, 7.05], "In20": [1.86, 0.28, 6.72], "In21": [2.35, 1.67, 3.27], "In22": [3.07, 6.03, 2.58], "In23": [0.12, 4.09, 2.6], "In24": [2.75, 7.51, -0.29], "In25": [2.45, 4.02, 5.53], "In26": [0.57, 8.9, 2.4], "In27": [7.82, 9.44, 8.82], "In28": [8.68, 3.73, 10.2], "In29": [10.15, 1.23, 0.97], "O30": [9.84, 9.07, 9.24], "O31": [10.08, 5.34, 3.38], "O32": [4.79, 6.64, 4.02], "O33": [7.09, 9.92, 10.76], "O34": [3.82, 6.34, 9.24], "O35": [3.52, 3.52, 7.54], "O36": [9.29, 3.31, 8.1], "O37": [1.39, 9.42, 11.23], "O38": [9.79, 8.13, 3.26], "O39": [4.58, 4.26, 5.17], "O40": [9.6, 5.67, 9.81], "O41": [1.33, 4.12, 9.21], "O42": [6.87, 3.57, 4.03], "O43": [8.33, 0.29, 7.45], "O44": [0.33, 1.56, 7.42], "O45": [2.93, 1.9, 1.26], "O46": [1.66, 6.07, 0.93], "O47": [4.3, 7.04, 1.15], "O48": [4.81, 9.42, 4.46], "O49": [6.53, 3.07, 7.01], "O50": [3.78, 11.0, 7.17], "O51": [2.11, 4.25, 3.4], "O52": [8.77, 2.26, 5.42], "O53": [2.21, -0.34, 2.62], "O54": [9.93, 10.03, 1.48], "O55": [2.04, 1.89, 5.3], "O56": [8.43, 5.36, 6.09], "O57": [6.29, 0.52, 5.81], "O58": [7.02, 4.96, 10.36], "O59": [2.82, 0.84, 9.75], "O60": [5.72, 6.28, 7.21], "O61": [6.14, 7.41, 10.08], "O62": [4.22, 3.69, 10.53], "O63": [6.76, 8.94, 2.45], "O64": [2.45, 5.96, 6.43], "O65": [1.06, 6.87, 9.0], "O66": [7.18, 8.17, 5.47], "O67": [4.83, 4.52, 2.15], "O68": [5.95, 9.24, 7.88], "O69": [6.26, 1.79, 1.43], "O70": [7.18, 6.3, 3.23], "O71": [4.48, 1.68, 3.42], "O72": [1.47, 9.47, 5.53], "O73": [0.13, 1.08, 10.25], "O74": [8.47, 7.42, 11.72], "O75": [7.66, 0.65, 3.5], "O76": [-0.36, 7.47, 6.56], "O77": [9.75, 10.63, 5.23], "O78": [3.97, 8.96, 9.68], "O79": [1.44, 9.65, 8.36], "O80": [11.18, 1.84, 2.84], "O81": [5.44, 1.08, 9.13], "O82": [4.58, 10.18, 1.33], "O83": [0.31, 4.06, 5.92], "O84": [2.0, 7.68, 3.3], "O85": [8.15, 7.33, 8.29], "O86": [9.11, 3.06, 1.6], "O87": [3.84, 8.24, 6.88], "O88": [8.72, 1.49, -0.64], "O89": [0.32, 3.55, 0.58], "Zn90": [0.23, 3.51, 7.78], "Zn91": [1.79, 2.4, -0.31], "Zn92": [9.68, 1.3, 8.42], "Zn93": [5.19, 4.44, 7.19], "Zn94": [7.72, 2.47, 2.73], "Zn95": [6.65, 0.99, 10.67], "Zn96": [2.66, 5.19, 8.29], "Zn97": [6.65, 1.21, 7.69], "Zn98": [10.31, 8.85, 5.02], "Zn99": [5.57, 8.6, 0.63], "Zn100": [10.29, 5.62, 5.32], "Zn101": [4.0, 2.49, 9.1], "Zn102": [2.89, 9.17, 4.14], "Zn103": [4.2, 6.64, 5.83], "Zn104": [10.15, 7.34, 8.29], "Ba105": [5.66, 10.84, 2.97]}}, "gap_in_hse06_ev": 2.77, "gap_in_r2scan_ev": 1.57, "levels": [{"charges": "0/−1", "above_valence_edge_in_hse06_ev": 1.28, "below_conduction_edge_in_hse06_ev": 1.49, "above_valence_edge_in_r2scan_ev": 0.42, "notes_on_hse06": ["Here the spin changes on the atoms beside the Ba, and hardly on the Ba itself."]}], "vertical_levels": [{"from_charge": "0", "to_charge": "−1", "above_valence_edge_in_hse06_ev": 2.52, "below_conduction_edge_in_hse06_ev": 0.25}], "states_in_hse06": [{"charge": "0", "unpaired_electrons": 1, "carriers": "on or beside the defect", "lowest_of_the_charges_tried_at_fermi_levels": "below 1.28 eV", "formation_energy_in_r2scan_ev": -0.32, "bonds_of_the_added_Ba": "O at 2.49, O at 2.51, O at 2.60, O at 2.62, O at 2.63, O at 2.65, O at 2.76 Å", "atoms_with_most_spin": [{"atom": "O75", "spin": 0.87, "from_the_added_atom_angstrom": 2.7, "bonds": "Zn at 2.00, In at 2.16, Ba at 2.65 Å"}], "other_minima": [{"uncorrected_energy_over_this_in_hse06_ev": 0.48, "unpaired_electrons": 1}], "unpaired_electrons_tried_in_either_method": [1], "starts": {"HSE06": 3, "r²SCAN": 12}, "largest_force_ev_per_angstrom": 0.016, "relaxed_positions_of_atoms_that_moved_over_0.15_angstrom": {"Ga3": [8.28, 0.43, 5.86], "Ga12": [8.93, 6.13, 2.48], "Ga13": [6.41, 7.73, 3.89], "Ga15": [8.55, 8.83, 1.53], "In23": [0.23, 4.23, 2.57], "In27": [7.77, 9.37, 8.98], "In29": [10.24, 1.08, 1.02], "O31": [10.37, 5.5, 3.45], "O33": [7.22, 9.96, 10.9], "O38": [9.64, 8.01, 3.06], "O40": [9.63, 5.66, 9.64], "O43": [8.22, 0.34, 7.72], "O44": [0.22, 1.43, 7.33], "O48": [4.89, 9.21, 4.63], "O54": [10.1, 9.87, 1.38], "O58": [6.93, 4.93, 10.03], "O62": [4.07, 3.73, 10.6], "O63": [6.87, 8.69, 2.4], "O66": [7.53, 8.06, 5.36], "O69": [6.36, 2.14, 1.32], "O70": [7.26, 6.12, 3.28], "O71": [4.41, 1.9, 3.42], "O72": [1.65, 9.56, 5.52], "O74": [8.49, 7.26, 11.58], "O75": [8.6, 1.28, 2.41], "O77": [9.45, 10.54, 5.06], "O82": [4.69, 10.32, 1.2], "O86": [8.97, 4.32, 1.6], "O88": [8.76, 1.63, -0.39], "O89": [0.2, 3.45, 0.63], "Zn92": [9.65, 1.32, 8.61], "Zn94": [7.74, 3.09, 2.39], "Zn97": [6.45, 1.23, 7.7], "Zn98": [9.53, 8.57, 4.94], "Ba105": [6.14, 10.94, 3.15]}}, {"charge": "−1", "unpaired_electrons": 0, "lowest_of_the_charges_tried_at_fermi_levels": "above 1.28 eV", "formation_energy_in_r2scan_ev": 0.09, "correction_included_in_hse06_ev": -0.05, "bonds_of_the_added_Ba": "O at 2.50, O at 2.57, O at 2.58, O at 2.65, O at 2.66, O at 2.71, O at 2.76 Å", "unpaired_electrons_tried_in_either_method": [0], "starts": {"HSE06": 1, "r²SCAN": 7}, "largest_force_ev_per_angstrom": 0.029, "relaxed_positions_of_atoms_that_moved_over_0.15_angstrom": {"Ga1": [3.62, 10.57, 8.93], "Ga3": [8.34, 0.42, 6.01], "Ga11": [8.26, 3.56, 6.75], "Ga12": [8.91, 6.09, 2.51], "Ga13": [6.38, 7.74, 3.91], "Ga15": [8.52, 8.78, 1.57], "In16": [-0.55, 1.9, 4.73], "In20": [1.7, 0.28, 6.62], "In23": [0.33, 4.35, 2.48], "In27": [7.78, 9.38, 9.02], "In29": [10.07, 1.03, 1.17], "O30": [9.9, 9.2, 9.1], "O31": [10.36, 5.46, 3.48], "O33": [7.2, 9.96, 10.93], "O36": [9.29, 3.24, 8.25], "O38": [9.64, 7.96, 3.09], "O40": [9.63, 5.74, 9.61], "O43": [8.18, 0.38, 7.85], "O44": [0.26, 1.29, 7.7], "O48": [4.92, 9.22, 4.61], "O51": [2.22, 4.35, 3.42], "O52": [8.81, 2.18, 5.67], "O54": [10.04, 9.83, 1.43], "O55": [1.69, 1.86, 5.23], "O58": [6.94, 4.94, 10.0], "O63": [6.85, 8.68, 2.42], "O66": [7.53, 8.05, 5.37], "O69": [6.36, 2.12, 1.35], "O70": [7.25, 6.11, 3.32], "O71": [4.43, 1.83, 3.52], "O73": [0.09, 1.07, 10.47], "O74": [8.46, 7.23, 11.61], "O75": [8.86, 1.38, 2.86], "O77": [9.52, 10.49, 5.23], "O79": [1.62, 9.69, 8.38], "O80": [11.35, 2.06, 2.57], "O81": [5.25, 1.02, 9.2], "O82": [4.72, 10.34, 1.27], "O86": [8.95, 4.32, 1.61], "O88": [8.68, 1.65, -0.29], "O89": [0.2, 3.64, 0.54], "Zn90": [0.23, 3.23, 7.74], "Zn91": [1.69, 2.43, -0.2], "Zn92": [9.64, 1.32, 8.77], "Zn94": [7.82, 2.99, 2.44], "Zn97": [6.38, 1.2, 7.75], "Zn98": [9.54, 8.54, 4.95], "Ba105": [6.29, 10.99, 3.19]}}]}